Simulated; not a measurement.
{"series": "Ions by the loss of Br from WClₙBr3, in the gas", "what_changes": "the number of Cl ligands, n", "about": "These values are gathered from the members' own records, and the series may have further members that aren't given here. A pair of members is compared in the methods that have both. The methods disagree on it if two put it in opposite orders, each by more than any stated margin, and it's otherwise too close to tell if one is within that margin. Signs are counted likewise. A percentage is null where the mean size is within the margin. Agreement between methods doesn't show that they're right.", "quantities": [{"quantity": "the threshold at 0 K of dissociative attachment, with the electron on what is lost, in eV", "methods_and_checks": ["A threshold is the least energy that an electron has to bring for the parts at rest, with no barrier or resonance calculated, and a negative one means that the step gives out energy. Single points in PySCF, in a triple-zeta basis with diffuse functions (quadruple zeta for CCSD(T)), on ωB97X-D3(BJ) structures, with a shared spin–orbit shift and, unless the value is vertical, zero-point energy. A member may never have been made. Each ion has the lowest form that any start reached. Other isomers weren't searched for, and may lie lower. Thresholds of attachment aren't checked against measurements."], "members": [{"member": "e⁻ + WBr3 → WBr2 + Br⁻", "ωB97M-V": 0.49, "PBE0-D3(BJ)": 0.55, "r²SCAN-D4": 0.57, "B2GP-PLYP-D3(BJ)": 0.69, "CCSD(T)": 0.47}, {"member": "e⁻ + WClBr3 → WClBr2 + Br⁻", "ωB97M-V": -0.1, "PBE0-D3(BJ)": 0.03, "r²SCAN-D4": 0.14, "B2GP-PLYP-D3(BJ)": 0.2, "CCSD(T)": -0.09}, {"member": "e⁻ + WCl2Br3 → WCl2Br2 + Br⁻", "ωB97M-V": -1.37, "PBE0-D3(BJ)": -1.14, "r²SCAN-D4": -1.08, "B2GP-PLYP-D3(BJ)": -0.94, "CCSD(T)": -1.21}], "agreement": {"margin": 0.05, "all methods": {"on_each_member's_sign": {"agree": 2, "disagree": 1}, "on_each_pair's_order": {"agree": 3, "disagree": 0}}, "PBE0-D3(BJ) against ωB97M-V": {"on_each_member's_sign": {"agree": 2, "disagree": 0, "too_close_to_tell": 1}, "on_each_pair's_order": {"agree": 3, "disagree": 0}, "mean_difference": 0.14, "mean_absolute_difference_as_percent_of_the_mean_size": 21.4, "mean_absolute_difference_in_changes_between_members_as_percent_of_their_mean_size": 9.1}, "r²SCAN-D4 against ωB97M-V": {"on_each_member's_sign": {"agree": 2, "disagree": 1}, "on_each_pair's_order": {"agree": 3, "disagree": 0}, "mean_difference": 0.203, "mean_absolute_difference_as_percent_of_the_mean_size": 31.1, "mean_absolute_difference_in_changes_between_members_as_percent_of_their_mean_size": 11.3}, "B2GP-PLYP-D3(BJ) against ωB97M-V": {"on_each_member's_sign": {"agree": 2, "disagree": 1}, "on_each_pair's_order": {"agree": 3, "disagree": 0}, "mean_difference": 0.31, "mean_absolute_difference_as_percent_of_the_mean_size": 47.4, "mean_absolute_difference_in_changes_between_members_as_percent_of_their_mean_size": 12.4}, "CCSD(T) against ωB97M-V": {"on_each_member's_sign": {"agree": 3, "disagree": 0}, "on_each_pair's_order": {"agree": 3, "disagree": 0}, "mean_difference": 0.05, "mean_absolute_difference_as_percent_of_the_mean_size": 9.7, "mean_absolute_difference_in_changes_between_members_as_percent_of_their_mean_size": 9.7}}}, {"quantity": "the threshold at 0 K of dissociative ionisation, in eV", "methods_and_checks": ["A threshold is the least energy that an electron has to bring for the parts at rest, with no barrier or resonance calculated, and a negative one means that the step gives out energy. Single points in PySCF, in a triple-zeta basis with diffuse functions (quadruple zeta for CCSD(T)), on ωB97X-D3(BJ) structures, with a shared spin–orbit shift and, unless the value is vertical, zero-point energy. A member may never have been made. Each ion has the lowest form that any start reached. Other isomers weren't searched for, and may lie lower. The check that follows covers only the members that are marked as within it. On 16 measured thresholds of dissociative ionisation (of halomethanes, three hydrides and three carbonyls), ωB97M-V is off by a mean of 0.25 eV (2.1%), which passes the limit of 3% that was set beforehand, as do its trends."], "members": [{"member": "e⁻ + WBr3 → WBr2⁺ + Br + 2 e⁻", "ωB97M-V": 11.66, "PBE0-D3(BJ)": 11.67, "r²SCAN-D4": 11.65, "B2GP-PLYP-D3(BJ)": 11.67, "CCSD(T)": 11.57}, {"member": "e⁻ + WClBr3 → WClBr2⁺ + Br + 2 e⁻", "note": "The singlet of WClBr2⁺ lies too close to its triplet to be sure of its spin.", "ωB97M-V": 11.28, "PBE0-D3(BJ)": 11.32, "r²SCAN-D4": 11.34, "B2GP-PLYP-D3(BJ)": 11.35, "CCSD(T)": 11.23}, {"member": "e⁻ + WCl2Br3 → WCl2Br2⁺ + Br + 2 e⁻", "ωB97M-V": 9.97, "PBE0-D3(BJ)": 10.04, "r²SCAN-D4": 10.04, "B2GP-PLYP-D3(BJ)": 10.06, "CCSD(T)": 10.0}], "agreement": {"margin": 0.05, "all methods": {"on_each_member's_sign": {"agree": 3, "disagree": 0}, "on_each_pair's_order": {"agree": 3, "disagree": 0}}, "PBE0-D3(BJ) against ωB97M-V": {"on_each_member's_sign": {"agree": 3, "disagree": 0}, "on_each_pair's_order": {"agree": 3, "disagree": 0}, "mean_difference": 0.04, "mean_absolute_difference_as_percent_of_the_mean_size": 0.4, "mean_absolute_difference_in_changes_between_members_as_percent_of_their_mean_size": 3.6}, "r²SCAN-D4 against ωB97M-V": {"on_each_member's_sign": {"agree": 3, "disagree": 0}, "on_each_pair's_order": {"agree": 3, "disagree": 0}, "mean_difference": 0.04, "mean_absolute_difference_as_percent_of_the_mean_size": 0.4, "mean_absolute_difference_in_changes_between_members_as_percent_of_their_mean_size": 4.7}, "B2GP-PLYP-D3(BJ) against ωB97M-V": {"on_each_member's_sign": {"agree": 3, "disagree": 0}, "on_each_pair's_order": {"agree": 3, "disagree": 0}, "mean_difference": 0.0567, "mean_absolute_difference_as_percent_of_the_mean_size": 0.5, "mean_absolute_difference_in_changes_between_members_as_percent_of_their_mean_size": 4.7}, "CCSD(T) against ωB97M-V": {"on_each_member's_sign": {"agree": 3, "disagree": 0}, "on_each_pair's_order": {"agree": 3, "disagree": 0}, "mean_difference": -0.0367, "mean_absolute_difference_as_percent_of_the_mean_size": 0.5, "mean_absolute_difference_in_changes_between_members_as_percent_of_their_mean_size": 7.1}}}, {"quantity": "the threshold at 0 K of dissociative attachment, with the electron on what remains, in eV", "methods_and_checks": ["A threshold is the least energy that an electron has to bring for the parts at rest, with no barrier or resonance calculated, and a negative one means that the step gives out energy. Single points in PySCF, in a triple-zeta basis with diffuse functions (quadruple zeta for CCSD(T)), on ωB97X-D3(BJ) structures, with a shared spin–orbit shift and, unless the value is vertical, zero-point energy. A member may never have been made. Each ion has the lowest form that any start reached. Other isomers weren't searched for, and may lie lower. Thresholds of attachment aren't checked against measurements."], "members": [{"member": "e⁻ + WBr3 → WBr2⁻ + Br", "note": "The quartet of WBr2⁻ lies too close to its sextet to be sure of its spin.", "ωB97M-V": 1.72, "PBE0-D3(BJ)": 1.76, "r²SCAN-D4": 1.89, "B2GP-PLYP-D3(BJ)": 1.97, "CCSD(T)": 1.64}, {"member": "e⁻ + WClBr3 → WClBr2⁻ + Br", "ωB97M-V": 1.09, "PBE0-D3(BJ)": 1.34, "r²SCAN-D4": 1.58, "B2GP-PLYP-D3(BJ)": 1.54, "CCSD(T)": 1.14}, {"member": "e⁻ + WCl2Br3 → WCl2Br2⁻ + Br", "note": "CCSD(T) is unsure, since its triples move it by 0.64 eV for this value.", "ωB97M-V": -0.52, "PBE0-D3(BJ)": -0.07, "r²SCAN-D4": 0.22, "B2GP-PLYP-D3(BJ)": 0.16, "CCSD(T)": -0.28}], "agreement": {"margin": 0.05, "all methods": {"on_each_member's_sign": {"agree": 2, "disagree": 1}, "on_each_pair's_order": {"agree": 3, "disagree": 0}}, "PBE0-D3(BJ) against ωB97M-V": {"on_each_member's_sign": {"agree": 3, "disagree": 0}, "on_each_pair's_order": {"agree": 3, "disagree": 0}, "mean_difference": 0.247, "mean_absolute_difference_as_percent_of_the_mean_size": 22.2, "mean_absolute_difference_in_changes_between_members_as_percent_of_their_mean_size": 18.3}, "r²SCAN-D4 against ωB97M-V": {"on_each_member's_sign": {"agree": 2, "disagree": 1}, "on_each_pair's_order": {"agree": 3, "disagree": 0}, "mean_difference": 0.467, "mean_absolute_difference_as_percent_of_the_mean_size": 42.0, "mean_absolute_difference_in_changes_between_members_as_percent_of_their_mean_size": 25.4}, "B2GP-PLYP-D3(BJ) against ωB97M-V": {"on_each_member's_sign": {"agree": 2, "disagree": 1}, "on_each_pair's_order": {"agree": 3, "disagree": 0}, "mean_difference": 0.46, "mean_absolute_difference_as_percent_of_the_mean_size": 41.4, "mean_absolute_difference_in_changes_between_members_as_percent_of_their_mean_size": 19.2}, "CCSD(T) against ωB97M-V": {"on_each_member's_sign": {"agree": 3, "disagree": 0}, "on_each_pair's_order": {"agree": 3, "disagree": 0}, "mean_difference": 0.07, "mean_absolute_difference_as_percent_of_the_mean_size": 11.1, "mean_absolute_difference_in_changes_between_members_as_percent_of_their_mean_size": 14.3}}}]}